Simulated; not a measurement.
{"formula": "AgInW2O8", "space_group": "P2/c", "property": "point defect", "of": {"defect": "Ag on In's site"}, "method": {"name": "r²SCAN supercell at one k-point, searched from several starting structures in PBEsol, relaxed in VASP, given its energies by single points in our DFT code, corrected for its size, and set against HSE06's band edges", "program": "VASP 6.6.1 for the supercells' structures, with our DFT code for their energies, our DFT code for the band edges and the permittivity, and pydefect 0.10.1 for the correction", "known_error": "This sort of defect wasn't checked systematically, but donors' levels deeper than 0.1 eV were 0.4 eV from measured ones on average, and anion vacancies' 0.6 eV, and localised holes were up to 0.8 eV too deep; formation energies were 0.5 eV off for Schottky and Frenkel pairs, nearly all in halides, and a like calculation of neutral oxygen vacancies was 0.8 eV off. All those tests but the oxygen vacancies' had VASP's energies for the supercells, and not our DFT code's. The cells weren't relaxed again in our DFT code, which would usually change the energies only slightly. A capture's relaxation and emission peak are more sensitive to that."}, "notes": ["Charges from 0 to −4 were calculated, in a supercell of 96 atoms whose images lie 11.6 Å apart. There, at one mean-value k-point, away from Γ, VASP relaxed 15 defect structures with PBEsol, and then, with r²SCAN, the best at each charge that the defect held. A relaxation stops, often at its first step in the second functional, once it is predicted to gain under 4 meV more in the first or 8 meV in the second, and that gain is counted. One that runs out of steps may have up to 50 meV left. The size correction (after Kumagai and Oba) uses a static permittivity of 11.0 to 17.4 by axis.", "Where Ag has a partly filled d or f shell, its levels are less sure, since r²SCAN misplaces such a shell.", "Each charge's spin was chosen at a k-point that splits degenerate levels, and in PBEsol unless another came close there, so a higher one may be the true one. Only the nearest neighbours are listed, so longer bonds may be left out. In such a compound of W, HSE06's gap may be too wide as well as too narrow, and the levels' depths err with it. The edges' error also passes into the formation energies of charged states, and of those with a shallow or localised carrier.", "The remaining notes are on the crystal's structure and ground state.", "r²SCAN puts Cu's and Ag's filled d levels too high, so such a compound's gap is typically 0.8 to 1.5 eV too narrow, and can close."], "caution": "Some of these results are doubtful; see the notes after them.", "structure": {"cell": {"a": 10.271, "b": 5.84, "c": 5.039, "beta": 90.84}, "sites": [["Ag", "2e", 0, 0.186, 0.25], ["In", "2f", 0.5, 0.1858, 0.25], ["W", "4g", 0.2597, 0.3223, 0.7549], ["O", "4g", 0.1476, 0.1319, 0.6197], ["O", "4g", 0.1714, 0.4051, 0.0622], ["O", "4g", 0.369, 0.3961, 0.4514], ["O", "4g", 0.3847, 0.1234, 0.8963]], "relaxed_in": "r²SCAN", "starting_structure": "a calculated one from the Materials Project"}, "values": {"host_band_gap_eV": 3.52, "stable_charges": [0, -1, -2], "further_charges_may_be_stable": true, "transition_levels": [{"charges": "0/-1", "above_valence_band_eV": null, "below_conduction_band_eV": null}, {"charges": "-1/-2", "above_valence_band_eV": 1.24, "below_conduction_band_eV": 2.28, "kind": "hole localised at the defect"}], "formation_energy_with_fermi_level_at_valence_band_top_eV": {"0": null, "-1": 3.19, "-2": 4.43}, "formation_energy_with_fermi_level_in_mid_gap_eV": 0.91, "growth_for_these_energies": {"favours_the_defect": "most", "chemical_potentials_from_elements_at_0_K_eV": {"Ag": 0.0, "In": -3.06}, "in_equilibrium_with": ["elemental Ag", "O₂ gas at 1000 K and 1 bar", "solid WO₃ from the Materials Project"]}, "opposite_growth": {"chemical_potentials_from_elements_at_0_K_eV": {"Ag": 0.0, "In": -2.76}, "in_equilibrium_with": ["elemental Ag", "solid WO₃ from the Materials Project", "solid In₂WO₆ (structure by analogy)"], "adds_to_formation_energy_eV": 0.3}, "unpaired_electrons": {"-1": 1, "-2": 0}, "capture_of_a_carrier": {"charge_before": -1, "captures": "electron", "zero_phonon_line_eV": 2.28, "relaxation_energy_eV": 0.56, "mean_phonon_energy_meV": 65, "huang_rhys_factor": 8.6, "classical_barrier_to_nonradiative_capture_eV": 1.32, "emission_peak_if_radiative_eV": 1.72, "emission_width_at_300_K_eV": 0.49}}, "ground_state": {"method": "r²SCAN", "program": "our DFT code", "energy_above_hull_meV_per_atom": 0, "magnetic_order": "none"}, "notes_on_the_results": {"notes": ["Aligned by the mean electrostatic potential, HSE06's valence-band top lies 0.81 eV below r²SCAN's, and its conduction-band bottom 0.39 eV above r²SCAN's, whose gap is 2.32 eV with the supercell's settings. These values leave out spin–orbit coupling, which narrows the ground state's gap by 0.08 eV. Unless it is said below, a deep level stays put while those edges move, so its depth changes by that edge's shift.", "The formation energies and levels are from single points in our DFT code with r²SCAN, at the same k-point, on the structures that VASP relaxed: the perfect cell's and the defect's at charges of 0, −1 and −2, and also as the trapped hole distorts it. The elements' energies are our DFT code's too, as the chemical potentials are. The structures, the spins, the orbitals that decide which states count, the band masses and the relaxation that follows a capture are VASP's. So are r²SCAN's own gap and band edges above, and the energy by which the perfect crystal traps a carrier, which therefore compares only roughly with the energies here.", "The level (0/−1) isn't given: a further hole may well be held like the one before it, but this method can't show how deeply. At the level (−1/−2) the hole is localised on a single Ag (one with 6 O neighbours). Its energy is taken from the orbital that it empties, in the distorted cell with that orbital filled, since r²SCAN would spread it out, and moves with the valence-band top from r²SCAN to HSE06. It isn't known whether the defect can turn positive.", "At a charge of −2, it has 6 O at 2.21 to 2.46 Å, where In had 6 O at 2.09 to 2.29 Å. At a charge of −1 the defect has the localised hole. 58% of its orbital is on one Ag, with 7% on one O nearby. The Ag's 6 bonds to O, of 2.21 to 2.46 Å, change by between −0.17 and +0.05 Å.", "At a charge of −1 the defect can capture an electron from the conduction-band bottom, which frees 2.28 eV. The atoms then move, by 2.4 amu^½ Å in mass-weighted distance, and give 0.56 eV to phonons, so the emission peaks at 1.72 eV. Of that relaxation, 0.24 eV is the correction for the cell's size, mostly for the ions' polarisation beyond it. The motion and its forces are only those within the cell. By the forces that set off that motion, the phonons' mean energy is 65 meV, and so the Huang–Rhys factor is 8.6. That makes the band 0.45 eV wide at half its height in the cold, and 0.49 eV at 300 K. The two states' parabolas cross 1.3 eV up, which is the classical barrier to capture without light. Any error in HSE06's gap passes into these energies. Stiff modes rule the phonons' mean energy, so the Huang–Rhys factor is a lower bound. This isn't the light of a transition within Ag's own d or f shells, which wasn't calculated. The electron is taken from its band's edge, though by this method it first traps itself in this crystal, by 0.41 eV, which would lower the zero-phonon line by as much. In our tests in GaN, this method's emission peaks were 0.15 to 0.9 eV too low.", "These further numbers aren't settled. A state at a charge of 0 isn't counted, since this method can't put a further, loosely held hole on the same footing as the trapped first one. If it is counted, then by r²SCAN's own states, at 0, −1 and −2, without the trapped one, (0/−1) lies 0.05 eV above the valence-band top. A carrier in a wide orbital is counted from its band edge there, and moves with it from r²SCAN to HSE06. The energy of so spread a hole depends on the cell. At its one k-point, the perfect crystal's highest filled level lies 0.03 eV below the valence-band top.", "By this method a hole also traps itself in the perfect crystal, by 0.45 eV, so no more than the rest of its depth binds it to the defect.", "These numbers aren't settled, and are only for information. With the Fermi level at the valence-band top, the formation energy came out at 3.01 eV or less at a charge of 0. A bound isn't a run's energy, but that of the next charge with a weakly bound carrier added.", "O₂ is taken as no richer than at 1000 K and 1 bar, and all else is at 0 K. With the Fermi level less than 1.31 eV below the conduction-band bottom its energy is below zero, so it would form until it had pushed the Fermi level back.", "Another form of this crystal is 3 meV per atom lower, so this one may be unstable to a distortion that this supercell can't hold."]}, "run_times": {"this_property": ["Our DFT code, r²SCAN single point (24 atoms, 36 k-points): 15 s on 4 vCPUs (AMD EPYC).", "Our DFT code, HSE06 single point with band energies (24 atoms, 36 k-points, bands at 6 k-points): 3.8 min on 16 vCPUs (AMD EPYC).", "Our DFT code, r²SCAN single point with band energies (24 atoms, 64 k-points, bands at 4 k-points): 21 s on 4 vCPUs (AMD EPYC).", "Our DFT code, r²SCAN DFPT Γ-point phonons, permittivity and Born charges with their ground state (24 atoms, 48 k-points, further k-points of its own for the field's response): 87 s on 16 vCPUs (AMD EPYC).", "pydefect, finite-size charge corrections, 22 runs: 2 to 5 s each on 4 vCPUs, summing to 66 s.", "Our DFT code, r²SCAN single point, 5 runs (96 atoms, 1 k-point): from 63 s to 2.3 min (spin-polarised, charged cell) on 4 vCPUs (Intel Xeon), summing to 7.5 min.", "Our DFT code, r²SCAN single point with band energies (24 atoms, 64 k-points, bands at 14 k-points): 38 s on 4 vCPUs (Intel Xeon).", "Its runs, timed or not, include those on the perfect crystal, and any on an element, but not those behind its hull of competing phases."]}}